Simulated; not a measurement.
{"formula": "CaCuO2", "space_group": "P2_1/c", "property": "relaxed structure and formation energy", "method": {"name": "r²SCAN", "program": "dft", "known_error": "On oxides and halides in our tests, it missed measured formation enthalpies by 0.07 eV per atom and volumes by 1% on average. Its competing phases and elements may have used any of our builds. Put on one zero, their energies agreed within 0.13 meV per atom in nine of ten, but about one magnetic run in fifty ended in another state."}, "notes": ["A learned potential took the relaxation's first steps, and DFT finished it. No distortion of lower symmetry was looked for, except any that an order of spins or orbitals brings, so the crystal may be unstable against one.", "The hull is built from a list of measured and predicted phases of these elements, in the same method. Most of those were relaxed by a learned potential and then loosely by DFT, which in a few left the potential's cell as it was.", "In our tests the cohesive energies of 22 transition metals missed by 0.4 eV per atom on average, and a compound carries its elements' errors in proportion.", "A label such as O1 counts that element's sites, in the structure's order.", "The formation energy is relative to fcc Ca, fcc Cu and O₂ molecules.", "Its gap is called direct or indirect in the zone of the magnetic cell, which is twice as large as the crystal's primitive cell and folds its bands.", "r²SCAN can choose the wrong magnetic order, or give one to a crystal that really has none."], "caution": "Some of these results are doubtful; see the notes after them.", "values": {"formation_energy_eV_per_atom": -1.985, "energy_above_hull_meV_per_atom": 27, "cohesive_energy_eV_per_atom": 4.9, "band_gap_eV": 1.27, "gap_is_direct": false, "least_direct_gap_eV": 1.3, "density_g_per_cm3": 4.72, "volume_Å3_per_atom": 11.93, "magnetic_order": "antiferromagnetic", "kind_of_order_is_decided_in_this_method": true, "net_moment_μB_per_formula_unit": 0.0, "dimensions_of_bonding": 3, "is_polar": false, "nearest_neighbours_Å": {"Cu–O": 1.94, "Ca–O": 2.34}, "neighbours": {"Ca": "7 O at 2.34 to 2.63 Å", "Cu": "4 O (3 at 1.94 and 1 at 1.98 Å) [CuO₄, with angles of 88 to 171°]", "O1": "2 Cu at 1.94 and 1.98 Å (162° apart) and 4 Ca (1 at 2.34, 2 at 2.43 and 1 at 2.63 Å)", "O2": "2 Cu at 1.94 Å (91° apart) and 3 Ca (2 at 2.37 and 1 at 2.41 Å)"}, "shortest_distances_of_other_pairs_Å": {"Cu–Cu": 2.78, "Ca–Cu": 2.99, "Ca–Ca": 3.27}, "lowest_mixture_of_other_formulas": [{"formula": "Ca2CuO3", "space_group": "Immm", "share_of_atoms": 0.6, "formation_energy_eV_per_atom": -2.418, "structure_is_from": "the Materials Project"}, {"formula": "CaCu3O4", "space_group": "Pm-3n", "share_of_atoms": 0.4, "formation_energy_eV_per_atom": -1.402, "structure_is_from": "the Materials Project"}], "energy_above_that_mixture_meV_per_atom": 27}, "measured": ["Measured on CaCuO2 (P4/mmm): band gap 1.5 eV."], "structure": {"cell": {"a": 3.303, "b": 10.734, "c": 5.403, "beta": 94.7}, "sites": [["Ca", "4e", 0.1831, 0.1367, 0.4348], ["Cu", "4e", 0.3723, 0.6209, 0.5414], ["O", "4e", 0.3019, 0.7355, 0.8131], ["O", "4e", 0.3513, 0.5087, 0.2582]], "relaxed_in": "r²SCAN", "before_relaxation": {"source": "a calculated one from the Alexandria database", "space_group": "Pnma", "cell": {"a": 5.376, "b": 3.296, "c": 10.645}, "sites": [["Ca", "4c", 0.0797, 0.25, 0.1393], ["Cu", "4c", 0.4406, 0.25, 0.8875], ["O", "4c", 0.1771, 0.25, 0.7633], ["O", "4c", 0.232, 0.25, 0.4998]]}}, "notes_on_the_results": {"notes": ["The crystal's relaxation began in space group Pnma with 16 atoms in the primitive cell, and didn't keep that symmetry.", "Through its 7 O, Ca shares faces with 2 Ca, edges with 4 Ca and 5 Cu, and corners with 4 Ca and 4 Cu. Through its 4 O, Cu shares edges with 5 Ca and 1 Cu, and corners with 4 Ca and 2 Cu (Cu–O–Cu 162°).", "Another structure of this formula, one from the Materials Project in space group P4/mmm, lies 19 meV per atom below the crystal. That structure has a formation energy of −2.004 eV per atom and 11.6 Å³ per atom, and is listed with 4 atoms in its primitive cell. On its own mesh of k-points, that structure's gap is 0.2 eV in r²SCAN (a full calculation may find another magnetic order, and a gap that differs by about 1 eV). The Materials Project or the COD lists a sample in that space group.", "Without a U, the gap in r²SCAN of a compound with moments on an open d shell can be several times too narrow."]}, "run_times": {"relaxation_and_ground_state": ["The learned potential PET-MAD, first guess at the structure, which DFT may not use (16 atoms): 10 s on 4 vCPUs (Intel Xeon).", "r²SCAN single point, 10 runs (16 atoms): from 14 s (160 k-points, light settings) to 57 s (160 k-points, spin-polarised, light settings) on 4 vCPUs (AMD EPYC), summing to 4.5 min.", "r²SCAN single point, 21 runs: from 8 s (16 atoms, 162 k-points, spin-polarised, light settings) to 59 s (32 atoms, 80 k-points, spin-polarised, light settings) on 16 vCPUs, summing to 7.0 min.", "r²SCAN relaxation, 7 runs: from 10 s (16 atoms, 216 k-points, 6 steps) to 31 s (16 atoms, 216 k-points, spin-polarised, 6 steps) on 16 vCPUs (AMD EPYC), summing to 2.8 min.", "r²SCAN single point (16 atoms, 160 k-points, spin-polarised, light settings): 2.3 min on 16 vCPUs (AMD EPYC).", "r²SCAN single point with band energies, 3 runs (32 atoms, 108 k-points, spin-polarised): from 26 s (bands at 9 k-points) to 69 s (bands at 76 k-points) on 16 vCPUs (AMD EPYC), summing to 2.2 min.", "Together these used 4.1 vCPU-hours."]}}